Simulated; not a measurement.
{"formula": "NaI", "space_group": "Fm-3m", "property": "relaxed structure and ground state", "method": {"name": "vdW-DF2", "program": "VASP 6.6.1", "in_general": "The crystal is relaxed with density functional theory in VASP, a plane-wave PAW code, using vdW-DF2, a nonlocal van der Waals functional, with spin. DFT starts from a learned potential's guess (PET-MAD or PET-OMat) where that lies near the starting structure, and from the starting structure too where the guess goes far. A few collinear magnetic orders are tried wherever a moment survives, and the relaxation keeps the starting symmetry unless such an order lowers it. All this is at 0 K, for perfectly ordered crystals, without zero-point energy, spin–orbit coupling or a Hubbard U. VASP gives the energies, forces and stresses, and our own optimiser moves the atoms and the cell, with the stress corrected for the finite cutoff.", "caveats": ["Spin–orbit coupling, which is left out, may narrow this gap. In our tests on 207 iodides, pooled over methods from PBE and r²SCAN to hybrids and G₀W₀, it took 0.2 eV off the gap in the median, and up to 0.5."]}, "structure": {"cell": {"a": 6.571}, "sites": [["Na", "4a", 0, 0, 0], ["I", "4b", 0.5, 0.5, 0.5]], "relaxed_in": "vdW-DF2", "starting_structure": "a measured one from the Crystallography Open Database", "before_relaxation": {"space_group": "Fm-3m", "cell": {"a": 6.473}, "sites": [["Na", "4a", 0, 0, 0], ["I", "4b", 0.5, 0.5, 0.5]]}}, "values": {"volume_Å3_per_atom": 35.46, "density_g_per_cm3": 3.51, "formation_energy_eV_per_atom": -1.388, "band_gap_eV": 3.37, "least_direct_gap_eV": 3.37, "magnetic_order": "none"}, "measured": ["Measured at an unlisted temperature: a = 6.473 Å (Wyckoff, Crystal Structures, volume 1, 1963; COD 9008681). The relaxed volume is 4.6% larger."], "notes_on_the_results": {"notes": ["Relaxed NaI: space group Fm-3m, 2 atoms in the primitive cell, 35.46 Å³ per atom, 3.51 g/cm³", "Neighbours: Na has 6 I at 3.29 Å [NaI₆ octahedron]. I has 6 Na at 3.29 Å.", "Formation energy: −1.388 eV per atom, from bcc Na (space group Im-3m) and solid I₂ (space group Cmce).", "Magnetism: no moments survive from a start with parallel spins.", "Band gap (vdW-DF2): 3.37 eV, direct, at Γ. Spin–orbit coupling, which is left out, may narrow this gap. In our tests on 207 iodides, pooled over methods from PBE and r²SCAN to hybrids and G₀W₀, it took 0.2 eV off the gap in the median, and up to 0.5."]}, "run_times": {"this_calculation": ["VASP, vdW-DF2 single point (2 atoms, 4×4×4 k-mesh, spin-polarised, light settings): 9 s on 16 vCPUs (AMD EPYC).", "The learned potential PET-OMat, finite-difference Hessian to precondition DFT's relaxation, 2 runs (2 atoms): 10 s each on 4 vCPUs (AMD EPYC).", "VASP, vdW-DF2 relaxation, 2 runs (2 atoms, 3 steps): 22 s (4×4×4 k-mesh) and 25 s (7×7×7 k-mesh) on 16 vCPUs (AMD EPYC).", "VASP, vdW-DF2 single point with band energies (2 atoms, 5×5×5 k-mesh, bands at 49 k-points): 18 s on 16 vCPUs (AMD EPYC).", "Together these used 21 vCPU-minutes."]}}